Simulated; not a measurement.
{"subject": "a clean grain boundary", "material": "Cu (fcc)", "boundary": "Σ3 (11-1)/(-1-15)[1-10] asymmetric tilt boundary", "method": "Plane-wave PAW DFT in our DFT code, at 0 K, without vibrations or spin–orbit coupling. The cell is a periodic bicrystal of 39 atoms, with two equivalent boundaries about 14 Å apart. r²SCAN relaxed its atoms (to 0.01 eV/Å, from a shaken start in place of the program's test for saddles) and its third vector, with the other two held at r²SCAN's bulk lattice. The boundary's energy is the bicrystal's excess over the perfect crystal, on the same k-points in the plane. The work of separation is the energy to part one boundary into two faces in the same repeat, so it has no plastic work and no larger reconstruction. The faces are as the cut leaves them, and may keep part of the boundary. r²SCAN relaxed the faces on a coarser mesh, and their energy is on the bicrystal's. The values in PBEsol and RPBE are single points on r²SCAN's structures, scaled evenly to each method's own bulk volume. The bicrystal's mesh has 208 k-points, a Gaussian smearing of 0.15 eV is extrapolated to none, and the smooth cutoff's middle is 450 eV in r²SCAN, 450 eV in PBEsol and 450 eV in RPBE. The search for lower electronic states was on for these energies.", "search": "Potentials only proposed the structures. 9,675 trials, many with annealing, varied the grains' slide and the boundary's number of atoms, in repeats of up to 3 coincidence cells. Most ran on the learned potential NEP89, and the learned potential PET-MAD ranked the best. The first two searches, which were independent, ended on the same energy. r²SCAN relaxed 5 candidates, and this is the lowest that ended soundly, or the simplest within 0.003 J/m² plus 0.7% of it. The cut is the weakest that the potential found among 21 flat and wavy ones, with the two weakest compared in r²SCAN.", "lab_check": "This sort missed its lab check, of clean boundaries in metals. The median of three of our higher-energy boundaries stood for a polycrystal. The energies were measured hot, and ours are at 0 K. Works of separation are unchecked.", "our_tests": "These are of samples from all our crystals. Of 62 boundaries searched again, about three times as long and from other seeds, 4 fell by 3 to 5% in energy and no other by over 1%. In 30, grains 1.7 times as thick changed the energy by 1.3% on average (at most 6.5%), and the excess volume by 0.03 Å (10% of its mean). Relaxing 13 again, with no symmetry and the program's own tolerances and test for saddles, left 12 within 0.5%, while one grain of the other transformed. On six, VASP's r²SCAN was within 3% of our DFT code's in the work of separation, and in the energy within 4%, or 0.003 J/m² for a twin of 0.02.", "doubts": ["Some of these results are doubtful; see the notes after them."], "geometry": {"disorientation_deg": 60.0, "lower_grain's_directions": {"x": "[1-10]", "y": "[-1-1-2]"}, "r²SCAN_lattice_constants_A": [3.576, 3.576, 3.576], "in_series": ["the misorientation of the (111) twin, on other planes through [1-10], at 70.5° (the plane's inclination to (111))"]}, "boundary_energy_J_m2": {"r²SCAN": 0.716, "PBEsol": 0.74, "RPBE": 0.582}, "work_of_separation_J_m2": {"r²SCAN": 2.72, "PBEsol": 2.86, "RPBE": 1.9}, "agreement": "The methods agree on the sign of the boundary's energy, and span 22% of r²SCAN's value. The methods agree on the sign of the work of separation, and span 35% of r²SCAN's value.", "r²SCAN_form": {"about": "A bond joins atoms within 3.05 Å. An atom is disturbed if its nearest shells, of twelve or more atoms, lie, as a root mean square, over a tenth of the shortest bond from their places in either grain. A hole's radius is the distance from its middle to the nearest nucleus. Counts are for one boundary.", "excess_volume_A3_per_A2": 0.21, "repeat_in_coincidence_cells": 1, "repeat's_area_A2": 16.6, "the_boundary's_plane_is": "no mirror or glide plane", "disturbed_atoms_per_nm2": 42.1, "net_bonds_missing_per_nm2": 6.0, "bonds_cut_in_separation_per_nm2": 54.2, "shortest_distances_A": {"bicrystal": {"Cu–Cu": 2.41}, "bulk": {"Cu–Cu": 2.53}}, "roomiest_hole's_radius_A": {"bicrystal": 1.9, "bulk": 1.79}}, "r²SCAN_sites": {"about": "The 11 most disturbed of the boundary's unlike sites, and then the bulk's.", "columns": ["element", "height_over_the_boundary_A", "in_each_repeat", "bonds", "shortest_bond_A", "mean_bond_A", "voronoi_volume_A3", "bader_charge_e"], "rows": [["Cu", -0.35, 1, 11, 2.41, 2.54, 12.0, 0.0], ["Cu", 1.41, 1, 11, 2.42, 2.5, 11.5, -0.02], ["Cu", 1.95, 1, 11, 2.41, 2.52, 11.8, 0.0], ["Cu", 0.27, 1, 13, 2.53, 2.64, 12.6, 0.03], ["Cu", -0.57, 1, 12, 2.41, 2.55, 11.6, -0.02], ["Cu", -2.58, 1, 11, 2.41, 2.49, 11.2, -0.03], ["Cu", -2.12, 1, 13, 2.49, 2.64, 12.4, 0.03], ["Cu", -2.42, 1, 12, 2.48, 2.54, 11.5, 0.0], ["Cu", 2.53, 1, 12, 2.43, 2.56, 11.8, 0.02], ["Cu", -4.56, 1, 12, 2.44, 2.53, 11.3, -0.01], ["Cu", -4.35, 1, 12, 2.48, 2.56, 11.8, 0.01], ["Cu", "bulk", null, 12, 2.53, 2.53, 11.4, 0.0]]}, "r²SCAN_structure": {"about": "The relaxed bicrystal, in Cartesian Å. One boundary lies at z = 13.63, and the other at about -2.", "cell": [[2.528, 0.0, 0.0], [1.264, 6.569, 0.0], [0.0, 2.152, 27.266]], "atoms": ["Cu 2.53 5.88 0.61", "Cu 2.53 1.56 0.92", "Cu 1.26 3.78 1.07", "Cu 1.26 6.56 2.84", "Cu 1.26 2.20 2.99", "Cu 2.53 4.43 3.05", "Cu 1.26 0.71 4.97", "Cu 2.53 2.92 5.04", "Cu 1.26 5.14 5.07", "Cu 2.53 1.43 7.05", "Cu 1.26 3.65 7.08", "Cu 2.53 5.86 7.15", "Cu 1.26 2.14 9.07", "Cu 2.53 4.37 9.13", "Cu 1.26 6.58 9.29", "Cu 2.53 2.79 11.05", "Cu 1.26 5.01 11.21", "Cu 2.53 7.26 11.52", "Cu 1.26 3.20 13.06", "Cu 2.53 5.51 13.28", "Cu 2.53 1.15 13.90", "Cu 2.53 3.77 15.04", "Cu 2.53 6.19 15.59", "Cu 1.26 1.98 16.16", "Cu 1.26 4.50 17.02", "Cu 1.26 6.92 17.64", "Cu 2.53 2.75 18.27", "Cu 2.53 5.23 19.06", "Cu 2.53 7.64 19.70", "Cu 1.26 3.49 20.33", "Cu 1.26 5.97 21.12", "Cu 2.53 1.81 21.75", "Cu 2.53 4.22 22.37", "Cu 2.53 6.74 23.23", "Cu 1.26 2.53 23.80", "Cu 1.26 4.96 24.35", "Cu 1.26 7.57 25.49", "Cu 1.26 3.21 26.11", "Cu 2.53 5.52 26.33"]}, "notes_on_the_results": {"doubts": ["A lower candidate was set aside, since its grains had distorted to their middles or its relaxation hadn't ended."]}, "run_times": ["search for the boundary's low forms, on the learned potential NEP89 (in LAMMPS) and the learned potential PET-MAD, 4 runs: 321 to 968 s each on 16 vCPUs (AMD EPYC, Intel Xeon).", "r²SCAN relaxation of the bulk, in our DFT code (1 atoms): 13 s on 16 vCPUs (AMD EPYC).", "r²SCAN relaxation of one form of the boundary, with single points of it and of the perfect crystal, in our DFT code, 5 runs (36 to 41 atoms): 87 to 192 s each on 16 vCPUs (AMD EPYC, Intel Xeon).", "r²SCAN single points of the bicrystal and the perfect crystal, in our DFT code (39 atoms): 621 s on 16 vCPUs (AMD EPYC).", "search for the weakest cut, on the learned potential PET-MAD (39 atoms): 42 s on 16 vCPUs (AMD EPYC).", "r²SCAN relaxation and single point of the cleaved cell, in our DFT code, 2 runs (39 atoms): 346 to 356 s each on 16 vCPUs (AMD EPYC).", "PBEsol relaxation of the bulk, in our DFT code (1 atoms): 12 s on 16 vCPUs (AMD EPYC).", "PBEsol single points of the bicrystal and the perfect crystal, in our DFT code (20 atoms): 294 s on 16 vCPUs (AMD EPYC).", "PBEsol single point of the cleaved cell, in our DFT code (39 atoms): 179 s on 16 vCPUs (AMD EPYC).", "RPBE relaxation of the bulk, in our DFT code (1 atoms): 13 s on 16 vCPUs (AMD EPYC).", "RPBE single points of the bicrystal and the perfect crystal, in our DFT code (20 atoms): 379 s on 16 vCPUs (AMD EPYC).", "RPBE single point of the cleaved cell, in our DFT code (39 atoms): 168 s on 16 vCPUs (AMD EPYC)."]}